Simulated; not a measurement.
{"film": "amorphous In–Ga–Zn oxide (In:Ga:Zn = 3:2:1)", "defect": "two H in an oxygen vacancy", "method": "Plane-wave PAW DFT in VASP 6.6.1, with the potentials In_d, Ga_d_GW, Zn, O and H, at 450 eV, in a periodic amorphous cell of about 72 metal atoms, made self-consistent at the one k-point (¼, ¼, ¼). Each run begins with a rough one in PBEsol, which in a charged cell gives a BRMIX warning, as it starts from neutral atoms. Every run is a single point at a structure that r²SCAN relaxed in our DFT code, in a cell that a learned potential had quenched. A defect's structure is a minimum from a search about one site. It needn't be the lowest there, nor its charge the stable one. The cell has one defect for about 100 O, and a uniform background cancels any charge. Its O are matched to the perfect film's by the least movement, which also names any vacant site, and a distance from the defect is from the nearest of that site and its H. r²SCAN and LAK are meta-GGAs, and HSE06 is a screened hybrid. A shift is a core electron's binding energy, as XPS sees it, less its element's mean in the perfect cell. An initial-state shift has no hole, and is that of the depth of r²SCAN's 1s level, for the metals too. A shift with the hole comes from the cost in total energy of taking an electron from one atom's O 1s, In 3d, Ga 2p or Zn 2p shell and out of the cell, while the valence electrons relax, without spin, and the atoms and the other core electrons are held. That cost less the 1s level's depth is set against its mean over eight O, or two atoms of that metal, drawn at random from the perfect cell, and the difference is added to the initial-state shift. A defect's cell is aligned with the perfect one on the levels of the half of the atoms that lie furthest from the defect. The atoms described are any hydroxyl's O, the nearest metal to any H on metal and, where electrons are trapped, the nearby metal or pair of metals whose spheres gain most s electrons in r²SCAN. Beside an H, those must also match the metals that hold the electrons in our DFT code. If that leaves no O or no metal, the most changed one is added, which is that within 4 Å whose 1s level the defect moves most, up or down. In, Ga and Zn count as bonded to O within 2.65, 2.35 and 2.5 Å, and to H within 2.45, 2.2 and 2.25, and H to O within 1.3.", "film's_making": "The film is modelled by 8 cubic, periodic and stoichiometric cells of 174 atoms, with no surface and no hydrogen of their own. A learned potential cooled each from a melt, at 10 K/ps from 1,900 to 700 K, at no pressure. r²SCAN relaxed the cells to zero pressure, though a cube keeps a shear stress of about 1 GPa, and aged them: it put a vacancy (neutral, and +2) or a proton at each O, or a hydride beside each metal atom, relaxed, undid that and relaxed again, and kept any form that was over 0.04 eV lower with no O–O or metal–metal bond. A wider search can still find lower ones. A sputtered or ALD film isn't made so, and its structure may differ.", "known_errors": "An initial-state shift can have the wrong sign beside a defect: in our first 450 or so defects, r²SCAN's hole added 0.4 to 1.0 eV at a hydroxyl, and took 0.3 to 1.0 eV from a metal with trapped electrons, 0.2 ± 0.1 from a hydride's metal and 0.1 ± 0.2 from an O beside a vacancy. Beside a charged defect that was alone, with no free carriers, the shifts would be roughly 0.2 eV higher for each positive charge and lower for each negative one, which can be 100% of them, and that isn't added. The few drawn atoms leave the zero of the shifts with a hole unsure by about 0.04 eV, or 8% of a shift of 0.5 eV. In five defects' cells, a cutoff of 600 eV or four k-points moved r²SCAN's shifts by at most 0.01 eV, or 2% of their mean size. Between gases, such shifts were within about 5% of those of PySCF with all electrons, though each metal had only two or three gases. No larger cell was tried, and no second code has repeated a film.", "lab_check": "Against hydroxyls' measured O 1s shifts in eight crystalline hydroxides and oxyhydroxides, r²SCAN's were 14% (0.16 eV) off on average, mostly too small, which passes our bar of 25%. LAK's and HSE06's were 12% off. In amorphous InGaZnO₄, ZnGa₂O₄ and ZnAl₂O₄, seven separations of O 1s from a metal's line, less the same in that metal's own oxide, were 92% (0.23 eV) off in r²SCAN, which misses that bar, though the sources themselves scatter by 0.1 to 0.3 eV. The shifts of metal–metal bonds in GaSe and InSe had the right sign and were 33% too small, but are too few for a test. No shift at a vacancy or a hydride was checked.", "series": "XPS shifts: pairs of H in oxygen vacancies in amorphous In–Ga–Zn oxide (In:Ga:Zn = 3:2:1)", "cell": {"name": "cell 3, site 141", "atoms_with_no_defect": "In36 Ga24 Zn12 O102", "side_Å": 12.99, "film's_density_g/cm³": 6.15}, "charge": "0", "hydrogen_is": "two H on metals", "metals_about_the_vacant_site_in_the_perfect_film": "In2GaZn", "atoms_within_4_Å_of_the_defect_or_described_below,_by_their_numbers_in_this_cell,_xyz_in_Å": "the vacant site: 1.26 -3.83 -1.84; H 173: 0.00 0.00 0.00; H 174: 1.31 -3.92 -2.37; Ga 53: 2.62 -3.71 -3.35; Zn 67: -0.39 -3.84 -2.01; Ga 43: 1.32 1.02 -0.60; In 28: -1.68 -0.71 -0.33; O 159: 0.92 -4.30 0.28; O 96: 2.08 -0.76 -0.69; O 98: 0.58 2.32 0.62; O 161: -0.63 -4.86 -3.71; O 145: 3.85 -4.56 -2.29; Zn 68: -0.57 1.64 2.01; O 152: -2.27 0.72 1.19; O 144: 0.66 0.98 -2.44; O 97: 2.95 -1.88 -3.12; O 131: -1.25 -1.98 1.41; In 16: 2.02 -2.55 0.49; O 163: -0.71 -1.89 -2.25; In 26: 1.69 -6.20 -0.39; O 134: -2.08 1.03 -1.60; O 100: 0.98 -2.55 -4.86; O 143: 2.76 -4.65 -4.92; In 11: 0.91 -1.02 -3.26; O 111: 2.13 5.95 -2.29; Ga 56: -0.35 -1.36 2.94; O 86: -1.73 -4.40 -0.66; O 148: 3.99 -2.56 -0.53; Ga 48: -0.44 -3.67 -5.16; Ga 46: -0.83 2.28 -2.31; O 165: 1.35 -1.91 2.41; O 137: -0.28 6.16 -1.10; O 129: -0.90 0.31 3.42; O 112: 2.88 2.03 -0.82; O 106: 2.80 1.34 2.16; In 22: -2.85 2.49 0.36; Zn 62: 4.20 -6.43 -2.54; Ga 58: 3.76 -0.94 -1.53; In 21: 0.13 5.42 -3.05; O 87: -3.32 -1.73 -1.18; O 136: 3.62 -6.17 0.35", "about_this_form": ["The film doesn't go back once this defect is undone, so its changes include a lasting rearrangement."], "atoms": [{"line": "O 1s of atom 159", "is": "the most changed O within 4 Å", "neighbours_(and_how_many_O_each_metal_has)": "In at 2.08 Å (5 O), In at 2.16 Å (5 O), In at 2.34 Å (6 O)", "from_the_defect_Å": 2.19, "in_the_perfect_film": "In at 2.15 Å (6 O), In at 2.19 Å (6 O), In at 2.24 Å (6 O), In at 2.56 Å (6 O)", "moved_from_there_Å": 0.63, "initial-state_shift_in_r²SCAN_eV": 0.52, "of_which_the_change_from_the_perfect_film_eV": 0.76, "shift_with_the_hole_eV": {"r²SCAN": 0.09, "LAK": 0.13, "HSE06": 0.12}}, {"line": "Ga 2p of atom 43", "is": "the nearest metal to an H on metal", "neighbours": "O at 1.87, 1.93, 1.94 and 1.95 Å; H at 1.78 Å; nearest metal Ga at 3.02 Å", "from_the_defect_Å": 1.78, "in_the_perfect_film": "O at 1.81, 1.82, 1.87 and 1.91 Å; nearest metal Ga at 2.93 Å", "moved_from_there_Å": 0.34, "initial-state_shift_in_r²SCAN_eV": 0.03, "of_which_the_change_from_the_perfect_film_eV": 0.04, "shift_with_the_hole_eV": {"r²SCAN": -0.18, "LAK": -0.17, "HSE06": -0.19}}, {"line": "Ga 2p of atom 53", "is": "the nearest metal to an H on metal", "neighbours": "O at 1.84, 1.84 and 1.88 Å; H at 1.65 Å; nearest metal In at 3.18 Å", "from_the_defect_Å": 1.65, "in_the_perfect_film": "O at 1.83, 1.84, 1.88 and 1.89 Å; nearest metal In at 3.15 Å", "moved_from_there_Å": 0.17, "initial-state_shift_in_r²SCAN_eV": 0.22, "of_which_the_change_from_the_perfect_film_eV": 0.21, "shift_with_the_hole_eV": {"r²SCAN": 0.04, "LAK": 0.05, "HSE06": 0.05}}], "other_atoms_within_4_Å": {"columns": "the atom (and its neighbours), its distance from the defect in Å, its initial-state shift in r²SCAN, and the change in that from the perfect film, in eV", "rows": ["Zn 67 (3 O and 1 H, was 4 O) 1.66 0.87 0.73", "In 28 (5 O and 1 H, was 5 O) 1.85 0.06 -0.05", "O 96 (InGa2, was In2Ga2) 2.32 0.41 -0.19", "O 98 (InGaZn2, was GaZn2) 2.47 -0.01 -0.02", "O 161 (InGaZn) 2.54 0.34 0.04", "O 145 (Ga2Zn, was InGa2Zn) 2.62 -0.28 -0.37", "Zn 68 (5 O, was 4 O) 2.65 0.06 -0.31", "O 152 (In2Zn2) 2.66 -0.19 -0.07", "O 144 (In2Ga2) 2.71 0.23 -0.13", "O 97 (In2Ga2) 2.72 0.47 0.08", "O 131 (In2Ga, was In3) 2.74 0.07 0.12", "In 16 (5 O, was 6 O) 2.77 0.93 0.62", "O 163 (In3Zn) 2.80 0.51 0.10", "In 26 (5 O, was 6 O) 2.81 0.53 0.15", "O 134 (In2Ga2) 2.82 -0.32 -0.20", "O 100 (In2Ga) 2.87 -0.07 0.01", "O 143 (InGa2) 3.03 0.21 0.13", "In 11 (5 O, was 6 O) 3.05 0.59 -0.01", "O 111 (In3Zn, was In4Zn) 3.22 -0.12 -0.30", "Ga 56 (4 O) 3.26 -0.04 -0.38", "O 86 (InGaZn2) 3.26 0.74 0.23", "O 148 (In2Ga2, was In2Ga) 3.28 0.32 0.40", "Ga 48 (4 O) 3.30 -0.05 0.04", "Ga 46 (5 O) 3.35 -0.04 -0.14", "O 165 (In2Ga) 3.36 0.18 0.10", "O 137 (In2GaZn, was In2Ga) 3.45 0.43 0.07", "O 129 (InGaZn2) 3.55 0.10 -0.11", "O 112 (In2Ga) 3.62 -0.43 -0.30", "O 106 (In2Ga) 3.78 -0.32 -0.26", "In 22 (6 O) 3.81 -0.18 -0.14", "Zn 62 (5 O) 3.83 -0.49 -0.15", "Ga 58 (5 O) 3.84 -0.09 -0.04", "In 21 (5 O) 3.89 -0.08 -0.09", "O 87 (In2Zn2) 3.93 0.00 0.00", "O 136 (InGaZn) 3.98 0.03 0.21"]}, "initial-state_shifts_in_r²SCAN_of_the_cell's_101_O": {"mean_change_from_the_perfect_film_of_the_23_within_4_Å_eV": 0.01, "greatest_eV": {"here": 1.06, "at_the_same_sites_in_the_perfect_film": 0.74}, "number_over_+0.8_eV": {"here": 1, "at_the_same_sites_in_the_perfect_film": 0}}, "mean_seconds_for_one_hole_on_16_vCPUs,_with_the_last_two_starting_from_r²SCAN's_orbitals": {"the start in PBEsol": 288, "r²SCAN": 575, "LAK": 656, "HSE06": 3370}, "run_times": ["r²SCAN ground state, with core levels and field gradients, in VASP, 2 runs (174 to 175 atoms): 701 to 928 s each on 16 vCPUs (AMD EPYC, Intel Xeon).", "single points with a core hole in r²SCAN, then LAK, then HSE06, in VASP, 3 runs (175 atoms): 3,780 to 6,303 s each on 16 vCPUs (AMD EPYC, Intel Xeon).", "LAK ground state, with core levels and field gradients, in VASP (175 atoms): 961 s on 16 vCPUs (AMD EPYC).", "HSE06 ground state, with core levels and field gradients, in VASP (175 atoms): 4,233 s on 16 vCPUs (Intel Xeon)."]}